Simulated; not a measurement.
{"formula": "Zn3(PO4)2", "space_group": "P2_1/c", "property": "effective masses", "method": {"name": "r²SCAN without spin–orbit coupling or phonons, as the bare bands' conductivity masses, averaged over each edge's carriers at 300 K", "program": "The DFT code and BoltzTraP2 26.3.1", "known_error": "In our tests against HSE06 with spin–orbit coupling, r²SCAN's mean masses were 8% off for the electrons of 12 semiconductors and 13% off for the holes of nine, which were mostly too light."}, "notes": ["A carrier's mass is the harmonic mean over directions.", "The distance to the next band is the least at one k-point, among the states within 0.1 eV of the edge.", "Coordinates of k are in the reciprocal axes of the conventional cell.", "The remaining notes are on the crystal's structure and ground state.", "A crystal with this formula and space group has been made, but this one began from another, predicted structure, and needn't have the same arrangement of atoms.", "The gap in r²SCAN is typically 20 to 30% too narrow, by our tests."], "caution": "The crystal's structure or ground state is in some doubt; see the notes after the results.", "structure": {"cell": {"a": 4.886, "b": 9.214, "c": 8.071, "beta": 126.95}, "sites": [["Zn", "2a", 0, 0, 0], ["Zn", "4e", 0.1515, 0.1295, 0.6592], ["P", "4e", 0.3402, 0.6837, 0.3392], ["O", "4e", 0.0858, 0.5867, 0.1517], ["O", "4e", 0.2113, 0.6594, 0.8032], ["O", "4e", 0.3114, 0.1786, 0.126], ["O", "4e", 0.381, 0.6213, 0.5314]], "relaxed_in": "r²SCAN", "starting_structure": "a calculated one from the Alexandria database"}, "values": {"electron_mass_mₑ": 0.43, "electron_masses_by_direction_mₑ": {"at 7° from a": 0.4, "along b": 0.42, "at 7° from the normal to the ab plane": 0.47}, "electron_density_of_states_mass_mₑ": 0.42, "effective_density_of_conduction_states_at_300_K_per_cm3": 6.9e+18, "conduction_bottom_at": "Γ", "distance_to_the_next_conduction_band_eV": 2.01, "hole_mass_mₑ": 1.6, "hole_masses_by_direction_mₑ": {"at 2° from the normal to the ab plane": 1.1, "along b": 1.5, "at 2° from a": 3.1}, "hole_density_of_states_mass_mₑ": 1.7, "effective_density_of_valence_states_at_300_K_per_cm3": 5.5e+19, "valence_top_at": "zone-boundary point k = (0.5, 0, 0)", "distance_to_the_next_valence_band_eV": 0.34}, "ground_state": {"method": "r²SCAN", "program": "dft", "energy_above_hull_meV_per_atom": 8, "magnetic_order": "none"}, "notes_on_the_results": {"notes": ["The remaining notes are on the crystal's structure and ground state.", "The crystal lies 8 meV per atom above another structure of this formula, a measured one (COD 1534346) in space group C2/c."]}, "run_times": {"this_property": ["r²SCAN single point with band energies, 6 runs (26 atoms, 36 k-points): from 10 s (bands at 46 k-points) to 34 s (bands at 320 k-points) on 16 vCPUs, summing to 1.8 min.", "BoltzTraP2, band interpolation and Boltzmann transport (26 atoms, 3 bands, 607 irreducible k-points): 25 s on 4 vCPUs (AMD EPYC).", "Together these used 30 vCPU-minutes."]}}